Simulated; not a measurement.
{"material": "ZrO2 with Ge on 6.25% of the cation sites, stress-free", "series": ["Fluorite oxides with 2 Ge on cation sites, in a cell of 32 formula units, stress-free: the host changes", "ZrO2 with 2 X on cation sites, in a cell of 32 formula units, stress-free: the element X changes", "ZrO2 with n Ge on cation sites, in a cell of 32 formula units, stress-free: the number n changes", "ZrO2 with 2 Ge on cation sites, in a cell of 32 formula units, stress-free: the dopants' arrangement changes"], "method": "Plane-wave PAW DFT in our DFT code, with static nuclei, in a neutral periodic cell of 32 formula units, Zr30Ge2O64. Structures were searched with the learned potential PET-MAD, which also proposed the steps, and relaxed on r²SCAN+rVV10's forces at the k-point (¼, ¼, ¼). Values in r²SCAN, PBEsol and LDA are each relaxed again in that functional, on its own lattice, and HSE06's are single points on the r²SCAN+rVV10 structures. Energies, gaps and charges are taken on four k-points that include Γ, after a search for lower electronic states, which also tries spin in the main method, and in the others if the gap is narrow. A gap is between the last filled and the first empty level there, a defect's included. The smooth cutoff is centred at 570 eV, or 510 eV in HSE06. The cell's edges are free and its angles held. The polar phase's long axis is a, its polar and spacer layers alternate along b, and its polar axis is c. Space groups are those of the pure oxides. The starting state was tested for a plateau by relaxing its atoms further, towards 0.001 eV/Å, and then its cell if they moved, and any fall of over 0.5 meV per formula unit was kept. The reversed states and any minimum on a route weren't tested so. The cations are in one fixed quasi-random arrangement. Coordinations are Hoppe's effective ones, with their weighted bond lengths. The dopants' and vacancies' sites aren't searched again in the reversed state, so it can differ in energy. Uniform reversal is a climbing elastic band on which the rows of anions along c are held in step, as is the ions' net shift along a and b. The atoms are otherwise free. A barrier is its top over the starting state. That top wasn't tested for a second unstable direction, so a lower way may lie beside it. The polarisation is half the charge that a reversal moves along c, by Berry phases. Those phases, and the images' and the reversed state's energies, are at (¼, ¼, ¼). The steepest slope is the field along c at which the band's own path would run downhill throughout. Nothing is relaxed in a field, so it only estimates the intrinsic coercive field. Real films switch by nuclei and moving walls, at lower fields. The free path holds no atoms, and its barrier depends on the cell's size. It was searched with PET-MAD, on which its way between the saddles rests. The other methods have only the saddle that is highest in the main one.", "known_errors": ["The checks against measurements give mean differences, for r²SCAN+rVV10 unless another method is named. Our marks were set beforehand. A value's is in brackets, and changes between compositions or stresses have to be within 50% of their size, with 80% going the right way.", "The polarisation by the tetragonal route, against spontaneous ones inferred from Y-doped HfO2 films: 12% off on 3 values (mark 20%). This met our marks.", "That polarisation, against √3 times the remanent one of (111) HfO2 films with Ce, Y or Zr: 2.1 times as large on 5 values (mark 20%); the changes are 46% off; 2 of 2 go the right way. This missed our marks. A remanent value counts only the part of a film that is polar and switches.", "The steepest slope of a uniform reversal's energy against its polarisation, on the route where it's least, against the coercive fields along c of (111) HfO2 films with Ce, Y or Zr: 7.7 times as large on 5 values (mark 50%). This missed our marks. Films switch by nuclei and moving walls.", "Barriers have no measured values. Other dopants weren't checked, nor the effects of vacancies or strain.", "VASP's r²SCAN+rVV10 differs by 4% on 22 barriers (of 74 meV per formula unit on average).", "In undoped crystals, on 24 barriers (of 106 meV per formula unit on average), the differences from the RPA are 5% for r²SCAN+rVV10, 7% for r²SCAN, 5% for PBEsol, 9% for LDA and 12% for HSE06.", "The free path is searched twice, the second time harder, and the lower sound one is kept. ", "Our DFT code warns that the Berry phases' mesh is coarse, but 2×2×4 k-points changed 15 polarisations by 0.3% at most.", "Another quasi-random arrangement of the dopants changed 48 uniform barriers by 11% on average, and 37 meV per formula unit at most."], "doubts": ["Some of these results are doubtful; see the notes after them."], "starting_state": {"r²SCAN+rVV10": {"a_b_c_A": [5.296, 5.042, 5.069], "volume_per_cation_site_A3": 33.84, "by_element": {"Ge": {"coordination": 5.4, "bond_A": 1.911, "bader_charge_e": 2.52}, "Zr": {"coordination": 6.5, "bond_A": 2.135, "bader_charge_e": 2.69}, "O": {"coordination": 3.2, "bond_A": 2.115, "bader_charge_e": -1.34}}, "mean_anion_shifts_from_fluorite_A": {"tetragonal_along_a": 0.386, "polar_along_c": 0.234, "antipolar_along_c": 0.258}}, "gap_eV": {"r²SCAN+rVV10": 4.31, "HSE06": 5.44}}, "uniform_reversal": {"by the tetragonal structure": {"motion": "The threefold oxygens go back through their fluorite sites, and the same layers end polar.", "barrier_meV_per_formula_unit": {"r²SCAN+rVV10": 19.2, "r²SCAN": 17.3, "PBEsol": 20.8, "LDA": 22.0, "HSE06": 16.9}, "polarisation_uC_per_cm2": {"r²SCAN+rVV10": 43.6, "r²SCAN": 40.7, "PBEsol": 45.3, "LDA": 48.0}, "steepest_slope_as_a_field_there_and_back_MV_per_cm": {"r²SCAN+rVV10": [10.1, 8.0], "r²SCAN": [8.6, 6.9], "PBEsol": [9.7, 7.7], "LDA": [12.8, 11.1]}, "reversed_state's_energy_meV_per_formula_unit": {"r²SCAN+rVV10": 10.1, "r²SCAN": 10.0, "PBEsol": 9.2, "LDA": 9.4}, "r²SCAN+rVV10": {"tetragonal_minimum": "yes", "note": "A structure on the way lies below both polar states, so they're only metastable against it.", "anions'_mean_travel_against_the_cations_A": 0.474, "effective_charge_of_an_anion_over_that_travel_e": -1.94, "images": {"charge_switched_uC_per_cm2": [0.0, 5.7, 10.9, 15.0, 24.7, 33.5, 43.3, 53.3, 61.2, 67.7, 72.7, 81.0, 87.2], "energy_meV_per_formula_unit": [0.0, 3.6, 8.8, 10.3, 2.2, -12.2, -19.7, -10.2, 6.2, 16.7, 19.5, 14.2, 10.1], "largest_force_left_eV_per_A": 0.03}}, "top": {"r²SCAN+rVV10": {"a_b_c_A": [5.283, 5.069, 5.075], "volume_per_cation_site_A3": 33.97, "by_element": {"Ge": {"coordination": 4.2, "bond_A": 1.836, "bader_charge_e": 2.49}, "Zr": {"coordination": 6.2, "bond_A": 2.127, "bader_charge_e": 2.69}, "O": {"coordination": 3.0, "bond_A": 2.098, "bader_charge_e": -1.34}}, "mean_anion_shifts_from_fluorite_A": {"tetragonal_along_a": 0.358, "polar_along_c": -0.157, "antipolar_along_c": -0.149}}, "gap_eV": {"r²SCAN+rVV10": 4.44, "HSE06": 5.58}}}, "with the layers changing roles": {"motion": "The spacer layers turn polar as the polar ones turn into spacers. Halfway is the Pbcn structure, or the tetragonal one where the antipolar shift vanishes.", "barrier_meV_per_formula_unit": {"r²SCAN+rVV10": 14.4, "PBEsol": 16.4, "LDA": 14.6, "HSE06": 15.1}, "polarisation_uC_per_cm2": {"r²SCAN+rVV10": 43.1, "r²SCAN": 40.3, "PBEsol": 44.8, "LDA": 47.5}, "steepest_slope_as_a_field_there_and_back_MV_per_cm": {"PBEsol": [6.1, 6.1], "LDA": [6.6, 6.6]}, "reversed_state's_energy_meV_per_formula_unit": {"r²SCAN+rVV10": 0.0, "r²SCAN": 0.0, "PBEsol": 0.0, "LDA": 0.0}, "no_field": "In r²SCAN+rVV10 and r²SCAN the band takes another way, or is too irregular for one.", "antipolar_shift_near_halfway_A": {"r²SCAN+rVV10": 0.01, "r²SCAN": 0.02, "PBEsol": 0.01, "LDA": 0.01}, "r²SCAN+rVV10": {"anions'_mean_travel_against_the_cations_A": 0.468, "effective_charge_of_an_anion_over_that_travel_e": -1.94, "images": {"charge_switched_uC_per_cm2": [0.0, 5.9, 12.0, 18.8, 26.4, 33.0, 40.2, 44.1, 37.0, 44.2, 41.2, 42.6, 43.7, 42.8, 43.1, 47.6, 43.5, 43.2, 42.2, 43.4, 46.5, 53.3, 59.7, 67.3, 74.2, 80.3, 86.2], "energy_meV_per_formula_unit": [0.0, 4.1, 11.0, 14.4, 10.8, 3.1, -1.3, -0.9, 0.1, -1.3, 4.6, -0.4, -1.5, -1.5, -1.6, -0.3, -1.6, -1.3, -1.4, -0.4, -1.1, 3.4, 10.8, 14.4, 11.1, 4.1, 0.0], "largest_force_left_eV_per_A": 0.08}}, "top": {"r²SCAN+rVV10": {"a_b_c_A": [5.269, 5.07, 5.068], "volume_per_cation_site_A3": 33.85, "by_element": {"Ge": {"coordination": 4.7, "bond_A": 1.869, "bader_charge_e": 2.51}, "Zr": {"coordination": 6.2, "bond_A": 2.127, "bader_charge_e": 2.69}, "O": {"coordination": 3.0, "bond_A": 2.102, "bader_charge_e": -1.34}}, "mean_anion_shifts_from_fluorite_A": {"tetragonal_along_a": 0.345, "polar_along_c": -0.125, "antipolar_along_c": 0.125}}, "gap_eV": {"r²SCAN+rVV10": 4.53, "HSE06": 5.66}}}, "across the cation planes": {"motion": "The threefold oxygens go on through a plane of cations, by the Pbcm structure. That moves charge the opposite way to the other two routes.", "barrier_meV_per_formula_unit": {"r²SCAN+rVV10": 143.3, "r²SCAN": 160.8, "PBEsol": 143.2, "LDA": 134.9, "HSE06": 183.6}, "polarisation_uC_per_cm2": {"r²SCAN+rVV10": 77.0, "r²SCAN": 79.0, "PBEsol": 75.8, "LDA": 75.2}, "steepest_slope_as_a_field_there_and_back_MV_per_cm": {"r²SCAN+rVV10": [16.4, 16.3], "r²SCAN": [17.3, 17.3], "PBEsol": [16.5, 16.6], "LDA": [16.4, 16.5]}, "reversed_state's_energy_meV_per_formula_unit": {"r²SCAN+rVV10": 0.2, "r²SCAN": 0.2, "PBEsol": 0.2, "LDA": 0.3}, "r²SCAN+rVV10": {"anions'_mean_travel_against_the_cations_A": 0.799, "effective_charge_of_an_anion_over_that_travel_e": -2.03, "images": {"charge_switched_uC_per_cm2": [0.0, 9.0, 20.1, 35.7, 55.5, 76.8, 98.3, 118.1, 133.8, 144.9, 153.9], "energy_meV_per_formula_unit": [0.0, 8.3, 39.4, 86.4, 123.6, 143.3, 123.5, 86.2, 39.1, 8.3, 0.2], "largest_force_left_eV_per_A": 0.04}}, "top": {"r²SCAN+rVV10": {"a_b_c_A": [5.267, 4.979, 4.985], "volume_per_cation_site_A3": 32.69, "by_element": {"Ge": {"coordination": 5.6, "bond_A": 1.945, "bader_charge_e": 2.48}, "Zr": {"coordination": 6.2, "bond_A": 2.129, "bader_charge_e": 2.67}, "O": {"coordination": 3.0, "bond_A": 2.099, "bader_charge_e": -1.33}}, "mean_anion_shifts_from_fluorite_A": {"tetragonal_along_a": 0.366, "polar_along_c": 0.623, "antipolar_along_c": 0.623}}, "gap_eV": {"r²SCAN+rVV10": 4.06, "HSE06": 5.17}}}}, "easiest_uniform_route": {"r²SCAN+rVV10": "with the layers changing roles", "PBEsol": "with the layers changing roles", "HSE06": "with the layers changing roles or by the tetragonal structure (within 2 meV)"}, "lowest_free_path_found": {"search": "PET-MAD relaxed 14 paths, towards 3 reversed states. The one that was kept, by its r²SCAN+rVV10 top, began as the route with the layers changing roles, taken as a moving front. It has 4 high summits in PET-MAD, of which r²SCAN+rVV10 refined 2.", "barrier_meV_per_formula_unit": {"r²SCAN+rVV10": 4.8, "r²SCAN": 4.6, "PBEsol": 7.7, "LDA": 5.5, "HSE06": 4.7}, "PET-MAD": {"deepest_well_on_the_way_under_both_polar_states_meV_per_formula_unit": 14}, "r²SCAN+rVV10": {"barrier_eV_per_cell": 0.15, "barrier_over_the_lowest_uniform_one": 0.33, "rows_of_oxygen_at_the_top": {"under a fifth of the way": 8, "on their way": 7, "over four fifths of the way": 1}}, "top": {"r²SCAN+rVV10": {"a_b_c_A": [5.267, 5.065, 5.079], "volume_per_cation_site_A3": 33.87, "by_element": {"Ge": {"coordination": 4.8, "bond_A": 1.853, "bader_charge_e": 2.51}, "Zr": {"coordination": 6.3, "bond_A": 2.13, "bader_charge_e": 2.69}, "O": {"coordination": 3.0, "bond_A": 2.101, "bader_charge_e": -1.34}}, "mean_anion_shifts_from_fluorite_A": {"tetragonal_along_a": 0.35, "polar_along_c": 0.14, "antipolar_along_c": 0.139}}, "gap_eV": {"r²SCAN+rVV10": 4.42, "HSE06": 5.56}}}, "changes": {"from": "ZrO2, stress-free", "the barrier to uniform reversal by the tetragonal structure, in meV per formula unit": {"r²SCAN+rVV10": -23.0, "r²SCAN": -23.5, "PBEsol": -20.7, "LDA": -17.0, "HSE06": -24.2, "methods_agree_on_the_sign": "yes"}, "the barrier to uniform reversal with the layers changing roles, in meV per formula unit": "Not compared, as the two cases' bands pass by different structures halfway.", "the barrier to uniform reversal across the cation planes, in meV per formula unit": {"r²SCAN+rVV10": 14.2, "r²SCAN": 18.4, "PBEsol": 8.4, "LDA": 4.2, "HSE06": 19.8, "methods_agree_on_the_sign": "yes"}, "the barrier on the lowest free path found, in meV per formula unit": {"r²SCAN+rVV10": -37.4, "r²SCAN": -36.2, "PBEsol": -33.9, "LDA": -32.8, "HSE06": -36.2, "methods_agree_on_the_sign": "yes", "note": "The two paths lead to different reversed states, by different routes, which the methods can rank differently. The two paths differ in kind, as only one has its rows in step at its top."}, "the polarisation that reverses by the tetragonal structure, in μC/cm²": {"r²SCAN+rVV10": -10.1, "r²SCAN": -11.0, "PBEsol": -9.2, "LDA": -8.4, "methods_agree_on_the_sign": "yes"}, "the polarisation that reverses across the cation planes, in μC/cm²": {"r²SCAN+rVV10": 10.5, "r²SCAN": 11.2, "PBEsol": 9.6, "LDA": 9.1, "methods_agree_on_the_sign": "yes"}}, "r²SCAN+rVV10_structure_at_the_top_with_the_layers_changing_roles": {"cell_A": [[10.539, 0.0, 0.0], [0.0, 10.141, 0.0], [0.0, 0.0, 10.136]], "fractional_positions": {"Ge": "0.0163 0.0029 0.0178; 0.2311 0.5121 0.2745", "Zr": "0.0143 0.9972 0.5266; 0.9881 0.2392 0.2586; 0.9914 0.2563 0.7735; 0.0064 0.4940 0.0236; 0.0114 0.5005 0.5192; 0.9857 0.7566 0.2711; 0.9948 0.7635 0.7836; 0.2369 0.0014 0.2716; 0.2459 0.9990 0.7729; 0.2564 0.2667 0.0359; 0.2630 0.2582 0.5197; 0.2396 0.4949 0.7745; 0.2576 0.7528 0.0198; 0.2585 0.7500 0.5186; 0.4993 0.0013 0.0263; 0.5058 0.9931 0.5245; 0.4993 0.2508 0.2784; 0.4868 0.2591 0.7780; 0.5056 0.5035 0.0275; 0.5142 0.4936 0.5246; 0.4962 0.7468 0.2756; 0.4926 0.7550 0.7721; 0.7389 0.9910 0.2742; 0.7408 0.0018 0.7742; 0.7454 0.2485 0.0178; 0.7651 0.2526 0.5237; 0.7505 0.4955 0.2713; 0.7444 0.4975 0.7749; 0.7498 0.7533 0.0221; 0.7661 0.7562 0.5304", "O": "0.1539 0.1170 0.1233; 0.0890 0.1191 0.3780; 0.1672 0.1106 0.6247; 0.0724 0.0999 0.8772; 0.0971 0.3646 0.1436; 0.1707 0.3892 0.3905; 0.1055 0.3643 0.6415; 0.1414 0.3632 0.8951; 0.1678 0.6107 0.1359; 0.0898 0.6173 0.3721; 0.1712 0.6050 0.6211; 0.0895 0.6141 0.8819; 0.0820 0.8813 0.1364; 0.1455 0.8693 0.3930; 0.1083 0.8639 0.6463; 0.1502 0.8666 0.8941; 0.4077 0.1544 0.1244; 0.3383 0.1303 0.3780; 0.4159 0.1391 0.6297; 0.3282 0.1456 0.8793; 0.3395 0.4088 0.1666; 0.4163 0.3602 0.4163; 0.3561 0.3854 0.6531; 0.3904 0.3866 0.9066; 0.4192 0.6591 0.1129; 0.3346 0.6215 0.3658; 0.4203 0.6442 0.6174; 0.3371 0.6407 0.8711; 0.3410 0.8953 0.1395; 0.3961 0.8711 0.3967; 0.3545 0.8830 0.6441; 0.3970 0.8861 0.8936; 0.6561 0.1124 0.1289; 0.5848 0.1014 0.3739; 0.6674 0.1059 0.6187; 0.5835 0.1175 0.8793; 0.5969 0.3697 0.1470; 0.6594 0.3632 0.3946; 0.6084 0.3643 0.6504; 0.6406 0.3737 0.8989; 0.6620 0.6106 0.1273; 0.5877 0.6000 0.3696; 0.6704 0.6090 0.6233; 0.5897 0.6161 0.8770; 0.5919 0.8719 0.1483; 0.6471 0.8584 0.3989; 0.6074 0.8667 0.6488; 0.6456 0.8743 0.8992; 0.9102 0.1095 0.1132; 0.8351 0.1395 0.3679; 0.9185 0.1428 0.6215; 0.8262 0.1576 0.8605; 0.8479 0.3641 0.1443; 0.9111 0.3789 0.3902; 0.8576 0.3881 0.6438; 0.8933 0.3932 0.8929; 0.9090 0.6226 0.1334; 0.8400 0.6362 0.3824; 0.9247 0.6469 0.6268; 0.8374 0.6526 0.8710; 0.8338 0.8557 0.1647; 0.8971 0.8856 0.4021; 0.8597 0.8874 0.6569; 0.9043 0.8999 0.9169"}}, "notes_on_the_results": {"doubts": ["In r²SCAN+rVV10 the band by the tetragonal structure passes through a structure 20 meV per formula unit below both polar states. The barrier that is given counts from the start, and the climb out of that structure is larger.", "In r²SCAN the band with the layers changing roles settled on another way than in r²SCAN+rVV10, so its top (13.7 meV per formula unit) isn't counted as this route's barrier.", "In PET-MAD the free path passes through a structure 14 meV per formula unit below both polar states. The barrier that is given counts from the start, and the climb out of that structure is larger."]}, "run_times": ["tighter r²SCAN+rVV10 relaxations of the phases in our DFT code, 12 runs (96 atoms): 48 to 110 s each on 8 vCPUs (AMD EPYC, Intel Xeon).", "one route's r²SCAN+rVV10 relaxations and elastic bands in our DFT code, with starts and steps from PET-MAD, 3 runs (96 atoms): 821 to 2,906 s each on 4 vCPUs (AMD EPYC).", "a search for paths with PET-MAD, and its r²SCAN+rVV10 saddles in our DFT code (96 atoms): 791 s on 8 vCPUs (AMD EPYC).", "a search for paths with PET-MAD, and its r²SCAN+rVV10 saddles in our DFT code (96 atoms): 1,098 s on 16 vCPUs (AMD EPYC).", "r²SCAN+rVV10 single points in our DFT code, with a search for lower electronic states and Bader charges (96 atoms): 605 s on 16 vCPUs (AMD EPYC).", "the phases, bands and saddle relaxed again in r²SCAN, in our DFT code, with steps from PET-MAD (96 atoms): 1,986 s on 8 vCPUs (AMD EPYC).", "tighter r²SCAN relaxations of the phases in our DFT code (96 atoms): 410 s on 8 vCPUs (Intel Xeon).", "r²SCAN single points in our DFT code, with a search for lower electronic states (96 atoms): 320 s on 16 vCPUs (AMD EPYC).", "the phases, bands and saddle relaxed again in PBEsol, in our DFT code, with steps from PET-MAD (96 atoms): 1,337 s on 8 vCPUs (AMD EPYC).", "tighter PBEsol relaxations of the phases in our DFT code (96 atoms): 129 s on 8 vCPUs (AMD EPYC).", "PBEsol single points in our DFT code, with a search for lower electronic states (96 atoms): 74 s on 16 vCPUs (AMD EPYC).", "the phases, bands and saddle relaxed again in LDA, in our DFT code, with steps from PET-MAD (96 atoms): 1,176 s on 8 vCPUs (AMD EPYC).", "tighter LDA relaxations of the phases in our DFT code (96 atoms): 113 s on 8 vCPUs (AMD EPYC).", "LDA single points in our DFT code, with a search for lower electronic states (96 atoms): 66 s on 16 vCPUs (AMD EPYC).", "HSE06 single points in our DFT code, with a search for lower electronic states (96 atoms): 53 s on one H200.", "r²SCAN+rVV10 single points in our DFT code, with a search for lower electronic states and Berry phases (96 atoms): 1,884 s on 8 vCPUs (AMD EPYC).", "r²SCAN single points in our DFT code, with a search for lower electronic states and Berry phases (96 atoms): 946 s on 16 vCPUs (AMD EPYC).", "PBEsol single points in our DFT code, with a search for lower electronic states and Berry phases (96 atoms): 364 s on 16 vCPUs (AMD EPYC).", "LDA single points in our DFT code, with a search for lower electronic states and Berry phases (96 atoms): 309 s on 16 vCPUs (AMD EPYC).", "r²SCAN+rVV10 single points in our DFT code, with a search for lower electronic states, 2 runs (96 atoms): 115 to 132 s each on 8 vCPUs (AMD EPYC)."]}